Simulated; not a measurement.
{"formula": "YbSe", "space_group": "Fm-3m", "property": "relaxed structure and ground state", "method": {"name": "PBE", "program": "dft", "in_general": "The crystal is relaxed with density functional theory in a plane-wave PAW code, using PBE, a GGA functional, with spin. DFT starts from a learned potential's guess (PET-MAD or PET-OMat) where that lies near the starting structure, and from the starting structure too where the guess goes far. A few collinear magnetic orders are tried wherever a moment survives, and the relaxation keeps the starting symmetry unless such an order lowers it. All this is at 0 K, for perfectly ordered crystals, without zero-point energy, spin–orbit coupling, a Hubbard U or long-range dispersion forces."}, "caution": "Some of these results are doubtful; see the notes after them.", "values": {"volume_Å3_per_atom": 25.11, "density_g_per_cm3": 8.33, "formation_energy_eV_per_atom": -1.928, "band_gap_eV": 0.0, "magnetic_order": "none"}, "structure": {"cell": {"a": 5.856}, "sites": [["Yb", "4a", 0, 0, 0], ["Se", "4b", 0.5, 0.5, 0.5]], "relaxed_in": "PBE", "starting_structure": "a measured one from the Crystallography Open Database", "before_relaxation": {"space_group": "Fm-3m", "cell": {"a": 5.867}, "sites": [["Yb", "4a", 0, 0, 0], ["Se", "4b", 0.5, 0.5, 0.5]]}}, "measured": ["Measured at an unlisted temperature: a = 5.867 Å (Wyckoff, Crystal Structures, volume 1, 1963; COD 9008774). The relaxed volume is 0.6% smaller."], "notes_on_the_results": {"notes": ["Relaxed YbSe: space group Fm-3m, 2 atoms in the primitive cell, 25.11 Å³ per atom, 8.33 g/cm³", "Neighbours: Yb has 6 Se at 2.93 Å [YbSe₆ octahedron]. Se has 6 Yb at 2.93 Å.", "Formation energy: −1.928 eV per atom, from fcc Yb (space group Fm-3m) and trigonal Se (space group P3_121).", "Magnetism: no moments. No lower state came from starting with parallel spins.", "Band gap (PBE): none, as the valence and conduction bands overlap, by at least 0.14 eV. The density of states at the Fermi level, averaged over about 0.1 eV, is 0.49 per eV per atom. But PBE puts ytterbium's filled 4f states too high, which often closes a gap. The electrons here nearly fill whole bands, so the real crystal may well be a semiconductor."], "on_the_method": {"caveats": ["The density of states at the Fermi level, averaged over about 0.1 eV, is 0.49 per eV per atom. But PBE puts ytterbium's filled 4f states too high, which often closes a gap."]}}, "run_times": {"this_calculation": ["PBE single point, 4 runs (2 atoms): from 1 s (10×10×10 k-mesh, light settings) to 3 s (10×10×10 k-mesh, spin-polarised, light settings) on 4 vCPUs (AMD EPYC), summing to 8 s.", "PBE relaxation, 2 runs (2 atoms): 8 s (16×16×16 k-mesh, 4 steps) and 10 s (12×12×12 k-mesh, 5 steps) on 4 vCPUs (AMD EPYC).", "PBE single point with band energies (2 atoms, 1,024 k-points, bands at 145 k-points): 2 s on 4 vCPUs (AMD EPYC).", "Together these used 1.9 vCPU-minutes."]}}